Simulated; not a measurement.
{"subject": "A step of wet etching: the Si–O bond of SiF–O at a corner of the prism Si₆O₉, on the edge between its two triangles, whose other corners bear H, attacked in water by OH⁻, with 3 further water molecules", "context": "The cluster is a free molecule that stands for one site of SiO₂, with no lattice to hold it. The etchant is met in TMAH, KOH and ammonia baths. Clusters and etchants are crossed systematically, so this needn't be a workable etch, and one step's rate isn't a film's etch rate.", "cluster_smiles": "F[Si:1]12O[SiH]3O[SiH]4O[SiH](O[SiH](O3)O1)O[SiH](O4)[O:2]2", "etchant_smiles": "[OH-:3]", "numbered_atoms": "1 is the centre, 2 leaves it, and 3 or an atom like it attacks. Protons on N, O, S and halogens are free to move, so the names are of the starting forms.", "total_charge": -1, "method": {"search": "A learned potential (OrbMol-v2), with a correction for the solvent that we fitted to DFT, searched at random for the complexes, intermediates and saddles, with protons passing directly or by way of the other molecules. It kept only paths on which the named etchant breaks the named bond, though a water may bind the centre too, and which leave the cluster's other bonds whole. So an attack by another of the molecules, on another bond or on a capping group may be faster. Most of that search ran on a quicker network that we taught to copy the potential, which then refined the lowest. All structures are closed shells, so no path by way of radicals, or of the solid's own electrons and holes, was searched.", "structures_and_vibrations": "B3LYP-D4 in PySCF, in a C-PCM continuum of water with SMD's radii (but at least 2 Å for metals), then converged the lowest candidates, followed each saddle downhill to both its ends by relaxations in short steps, and gave the vibrations, by differences of its forces. Its basis is def2-SVP on H to F, and def2-TZVP on heavier atoms without the main groups' f functions, with diffuse functions on N, chalcogens and halogens. Every structure, vibration and energy here is from DFT or beyond. ", "energies": "Final energies are single points by PySCF, in the def2-TZVPD basis with density fitting, in SMD's continuum of water at 25 °C, with SMD18's radii for Br and I and at least 2 Å for each metal. Elements past Kr have def2's scalar-relativistic core potentials, and there is no other relativity, no spin–orbit coupling and no counterpoise correction. The second continuum is C-PCM, with 1.2 times the van der Waals radii (1.32 Å for H, and at least 2.4 Å for metals) and no surface tensions. The values in a vacuum are on the same structures. There most ions with two or more negative charges don't bind their last electrons, which only the basis holds in. CCSD(T) is a composite estimate of its basis limit in a vacuum, with ωB97M-V's solvation energy added: Hartree–Fock in quadruple zeta, MP2's correlation extrapolated from triple and quadruple zeta (both by PySCF), and Psi4's DLPNO-CCSD(T) less its local MP2 in triple zeta, with its normal cut-offs, but for a tight one on pairs and looser ones on triples. The bases are jun-cc-pV(n+d)Z for H, B to F and Al to Cl, cc-pwCVnZ for the d block, and aug-cc-pwCVnZ less its highest diffuse shell for the heavier p block, with core potentials from Cu on. The d block's outer cores and the heavier p block's d shells are correlated, and other cores are frozen. On 14 small reactions of ours, the local approximation was 0.014 eV (0.6% of their mean size) from canonical CCSD(T) on average, and at most 0.04 eV (3%), and bound every complex a little too weakly.", "charges_and_bond_orders": "Charges, Wiberg's bond orders (both in intrinsic atomic orbitals) and frontier levels are ωB97M-V's in SMD. Atoms are numbered by their lines in that point's own structure, and angles are in degrees.", "free_energies": "A free energy adds to each method's energy the zero-point and thermal terms of a rigid rotor and harmonic oscillator, with Grimme's free-rotor entropy for soft modes, at 1 mol/L. Each state is the lowest arrangement that was found for it, with no symmetry number or entropy of conformers, so values are for one bond. Changes of conformer and of hydrogen bonds, the moves of protons away from an intermediate's centre or within the reactants' and products' complexes, and a metal's uptake of water are all taken to be fast.", "barriers_and_rates": "The barrier is the largest rise in free energy along the path, from the separate reactants, their complex, or any intermediate that is reached before that rise's top. B3LYP-D4, with estimated thermal terms, judges which minima off the path are so reached. But where such a minimum seemed deep enough to raise the barrier, and its way in lay within about 30 kJ/mol of that top, ωB97M-V at 25 °C settles it for all methods. Every method's barrier is along the path that is lowest by ωB97M-V, which needn't be its own lowest. Rates are Eyring's, with no tunnelling or recrossing. The continuum is that of pure water at 25 °C at every temperature, which is a rough stand-in for a hot or concentrated bath, and its own entropy is counted in the energy. Bringing molecules together costs a gas's entropy here, so a barrier from the separate reactants probably grows too fast with temperature, by roughly 15 kJ/mol in 100 K, and these rates give no reliable activation energy."}, "known_errors": "These calculations missed their check against measurements, in every method. On 31 measured rates of molecules in water, ωB97M-V's barriers are 13 kJ/mol (17%) off on average, which is over a hundredfold in rate. It orders 49 of 53 clearly different pairs of molecules' rates rightly, but its differences are about as far off as the measured ones are large. Against 19 etch rates of Si, Ge and their compounds, each taken as one site's barrier, it's 27 kJ/mol (30%) off, and orders only 16 of 21 clear pairs rightly, so it doesn't predict selectivities. Its 22 activation energies are 30 kJ/mol (51%) too low on average. No molecule tested an oxidation, fluoride's attack on Si, or any bond of Si or Ge but Si–O, and nothing tested HfO₂, ZrO₂, a low-k film or any III–V compound but AlN. For Si–O bonds, ωB97M-V's barriers are 13 kJ/mol (19%) too high on average for four methylsiloxanes with H₃O⁺ and OH⁻, but 30 (30%) too low against six etch rates of silica. Water's own path also runs in such a bath, so a barrier above water's doesn't mean that this etchant slows the step. In our own tests, three new searches in place of the one, with an earlier and less thorough way of following them up, moved 102 barriers by 4 kJ/mol (6%) on average, 13 of them by over 10, and by at most 26. Converging and vibrating the structures again in a triple-zeta basis on every atom moved 21 smaller cases' barriers by 1.2 kJ/mol (1.4%) on average, and by at most 4. The forces leave out the grid's response. Adding it, on a finer grid, moved 34 structures' free energies by 0.3 kJ/mol on average (0.4% of a typical barrier), and by at most 3.", "separate_reactants": {"about": "The zero of every level is the cluster alone at 1 mol/L, and the etchant together with its waters at 1 mol/L, each in the continuum.", "cluster": {"centre": "Si2", "centre's_charge": 2.02, "centre's_neighbours": [{"atoms": "Si2–O3", "group": "O(Si), which leaves", "length_ang": 1.616, "bond_order": 0.73, "charge": -1.01, "hydrogen_bonds_accepted": 0}, {"atoms": "Si2–F1", "group": "F", "length_ang": 1.585, "bond_order": 0.67, "charge": -0.56, "hydrogen_bonds_accepted": 0, "angle_from_the_leaving_atom": 108}, {"atoms": "Si2–O15", "group": "O(Si)", "length_ang": 1.625, "bond_order": 0.73, "charge": -1.01, "hydrogen_bonds_accepted": 0, "angle_from_the_leaving_atom": 111}, {"atoms": "Si2–O16", "group": "O(Si)", "length_ang": 1.625, "bond_order": 0.73, "charge": -1.01, "hydrogen_bonds_accepted": 0, "angle_from_the_leaving_atom": 111}], "highest_filled_eV": -12.079, "lowest_empty_eV": 0.802}, "etchant_with_its_waters": {"molecules": "OH⁻ + 3 H₂O", "highest_filled_eV": -9.85}}, "mechanism": "associative: the centre takes a new group, and the bond breaks afterwards", "lowest_path_found": [{"point": "the reactants' complex", "molecules": "Si₆H₅O₉F + OH⁻ + 3 H₂O", "free_energy_at_25_C_kJ_per_mol": {"ωB97M-V": 38.7, "PBE0-D3(BJ)": 38.1, "r²SCAN-D4": 35.9, "LC-ωPBE-D3(BJ)": 40.5, "ωB97M-V in C-PCM": 44.2}, "energy_without_thermal_terms_by_ωB97M-V_kJ_per_mol": -23.6, "centre": "Si2", "centre's_charge": 2.01, "centre's_neighbours": [{"atoms": "Si2–O16", "group": "O(Si), which leaves", "length_ang": 1.618, "bond_order": 0.73, "charge": -1.0, "hydrogen_bonds_accepted": 1}, {"atoms": "Si2–F1", "group": "F", "length_ang": 1.583, "bond_order": 0.68, "charge": -0.55, "hydrogen_bonds_accepted": 0, "angle_from_the_leaving_atom": 108}, {"atoms": "Si2–O3", "group": "O(Si)", "length_ang": 1.626, "bond_order": 0.72, "charge": -1.01, "hydrogen_bonds_accepted": 1, "angle_from_the_leaving_atom": 111}, {"atoms": "Si2–O12", "group": "O(Si)", "length_ang": 1.623, "bond_order": 0.73, "charge": -1.01, "hydrogen_bonds_accepted": 0, "angle_from_the_leaving_atom": 111}]}, {"point": "saddle 1", "what": "Between the two ends of its descents, Si2–O17 forms and H32 moves from O17 to O20.", "unstable_mode_per_cm": "74i", "that_mode_mostly_changes": ["Si2–O17"], "free_energy_at_25_C_kJ_per_mol": {"ωB97M-V": 46.8, "PBE0-D3(BJ)": 50.2, "r²SCAN-D4": 44.1, "LC-ωPBE-D3(BJ)": 52.6, "ωB97M-V in C-PCM": 47.5}, "energy_without_thermal_terms_by_ωB97M-V_kJ_per_mol": -19.9, "centre": "Si2", "centre's_charge": 1.98, "centre's_neighbours": [{"atoms": "Si2–O16", "group": "O(Si), which leaves", "length_ang": 1.621, "bond_order": 0.72, "charge": -1.0, "hydrogen_bonds_accepted": 0}, {"atoms": "Si2–F1", "group": "F", "length_ang": 1.589, "bond_order": 0.66, "charge": -0.56, "hydrogen_bonds_accepted": 0, "angle_from_the_leaving_atom": 114}, {"atoms": "Si2–O3", "group": "O(Si)", "length_ang": 1.652, "bond_order": 0.68, "charge": -1.02, "hydrogen_bonds_accepted": 0, "angle_from_the_leaving_atom": 105}, {"atoms": "Si2–O12", "group": "O(Si)", "length_ang": 1.628, "bond_order": 0.72, "charge": -1.0, "hydrogen_bonds_accepted": 0, "angle_from_the_leaving_atom": 114}, {"atoms": "Si2–O17", "group": "OH₂", "length_ang": 2.636, "bond_order": 0.12, "charge": -0.82, "hydrogen_bonds_accepted": 0, "angle_from_the_leaving_atom": 78}], "other_changing_bonds": [{"atoms": "O17–H32", "length_ang": 1.024, "bond_order": 0.67}, {"atoms": "O20–H32", "length_ang": 1.564, "bond_order": 0.2}]}, {"point": "intermediate 1", "what": "an adduct", "molecules": "Si₆H₆O₁₀F⁻ + 3 H₂O", "free_energy_at_25_C_kJ_per_mol": {"ωB97M-V": -49.1, "PBE0-D3(BJ)": -39.4, "r²SCAN-D4": -45.5, "LC-ωPBE-D3(BJ)": -43.7, "ωB97M-V in C-PCM": -46.7}, "energy_without_thermal_terms_by_ωB97M-V_kJ_per_mol": -129.3, "centre": "Si2", "centre's_charge": 1.9, "centre's_neighbours": [{"atoms": "Si2–O16", "group": "O(Si), which leaves", "length_ang": 1.679, "bond_order": 0.63, "charge": -1.01, "hydrogen_bonds_accepted": 0}, {"atoms": "Si2–F1", "group": "F", "length_ang": 1.735, "bond_order": 0.46, "charge": -0.62, "hydrogen_bonds_accepted": 1, "angle_from_the_leaving_atom": 89}, {"atoms": "Si2–O3", "group": "O(Si)", "length_ang": 1.689, "bond_order": 0.63, "charge": -1.01, "hydrogen_bonds_accepted": 1, "angle_from_the_leaving_atom": 115}, {"atoms": "Si2–O12", "group": "O(Si)", "length_ang": 1.768, "bond_order": 0.54, "charge": -1.03, "hydrogen_bonds_accepted": 0, "angle_from_the_leaving_atom": 92}, {"atoms": "Si2–O17", "group": "OH", "length_ang": 1.67, "bond_order": 0.73, "charge": -0.91, "hydrogen_bonds_accepted": 0, "angle_from_the_leaving_atom": 121}]}, {"point": "saddle 2", "what": "Between the two ends of its descents, Si2–O16 breaks.", "unstable_mode_per_cm": "135i", "that_mode_mostly_changes": ["Si2–O16"], "free_energy_at_25_C_kJ_per_mol": {"ωB97M-V": -2.8, "PBE0-D3(BJ)": 5.0, "r²SCAN-D4": -4.6, "LC-ωPBE-D3(BJ)": 6.6, "ωB97M-V in C-PCM": -7.1}, "energy_without_thermal_terms_by_ωB97M-V_kJ_per_mol": -79.5, "centre": "Si2", "centre's_charge": 1.94, "centre's_neighbours": [{"atoms": "Si2–O16", "group": "O(Si), which leaves", "length_ang": 2.401, "bond_order": 0.19, "charge": -1.03, "hydrogen_bonds_accepted": 2}, {"atoms": "Si2–F1", "group": "F", "length_ang": 1.653, "bond_order": 0.56, "charge": -0.62, "hydrogen_bonds_accepted": 0, "angle_from_the_leaving_atom": 176}, {"atoms": "Si2–O3", "group": "O(Si)", "length_ang": 1.649, "bond_order": 0.68, "charge": -1.01, "hydrogen_bonds_accepted": 0, "angle_from_the_leaving_atom": 82}, {"atoms": "Si2–O12", "group": "O(Si)", "length_ang": 1.647, "bond_order": 0.68, "charge": -1.02, "hydrogen_bonds_accepted": 0, "angle_from_the_leaving_atom": 85}, {"atoms": "Si2–O20", "group": "OH", "length_ang": 1.61, "bond_order": 0.84, "charge": -0.9, "hydrogen_bonds_accepted": 0, "angle_from_the_leaving_atom": 81}]}, {"point": "the products' complex", "molecules": "Si₆H₆O₁₀F⁻ + 3 H₂O", "free_energy_at_25_C_kJ_per_mol": {"ωB97M-V": -44.7, "PBE0-D3(BJ)": -45.3, "r²SCAN-D4": -50.3, "LC-ωPBE-D3(BJ)": -38.3, "ωB97M-V in C-PCM": -46.7}, "energy_without_thermal_terms_by_ωB97M-V_kJ_per_mol": -116.1, "centre": "Si2", "centre's_charge": 1.94, "centre's_neighbours": [{"atoms": "Si2–O16", "group": "OH(Si), which leaves", "length_ang": 3.629, "bond_order": 0, "charge": -0.92, "hydrogen_bonds_accepted": 1}, {"atoms": "Si2–F1", "group": "F", "length_ang": 1.615, "bond_order": 0.61, "charge": -0.59, "hydrogen_bonds_accepted": 0}, {"atoms": "Si2–O3", "group": "O(Si)", "length_ang": 1.65, "bond_order": 0.68, "charge": -1.02, "hydrogen_bonds_accepted": 0}, {"atoms": "Si2–O12", "group": "O(Si)", "length_ang": 1.661, "bond_order": 0.65, "charge": -1.02, "hydrogen_bonds_accepted": 1}, {"atoms": "Si2–O17", "group": "O", "length_ang": 1.564, "bond_order": 1.01, "charge": -1.05, "hydrogen_bonds_accepted": 2}]}], "barrier": {"at_25_C_kJ_per_mol": {"ωB97M-V": 46.8, "PBE0-D3(BJ)": 50.2, "r²SCAN-D4": 44.1, "LC-ωPBE-D3(BJ)": 52.6, "ωB97M-V in C-PCM": 47.5}, "range_over_the_methods_kJ_per_mol": 8.5, "that_range_as_percent_of_ωB97M-V's_barrier": 18, "by_ωB97M-V_it_runs": "from the separate reactants to saddle 1", "its_parts_by_ωB97M-V_kJ_per_mol": {"energy_in_a_vacuum": -53.4, "the_continuum": 33.6, "zero_point_energy": 9.2, "thermal_enthalpy": -1.6, "minus_T_times_entropy": 59.1}, "the_same_rise_by_the_structures'_B3LYP-D4_kJ_per_mol": 36.5}, "rates": [{"celsius": 25, "barrier_by_ωB97M-V_kJ_per_mol": 46.8, "log10_of_the_rate_per_second_with_1_mol_per_L_of_etchant": {"ωB97M-V": 4.6, "PBE0-D3(BJ)": 4.0, "r²SCAN-D4": 5.1, "LC-ωPBE-D3(BJ)": 3.6, "ωB97M-V in C-PCM": 4.5}, "log10_of_the_dilute_rate_constant_from_the_separate_reactants_by_ωB97M-V_L_per_mol_s": 4.6}, {"celsius": 80, "barrier_by_ωB97M-V_kJ_per_mol": 57.8, "log10_of_the_rate_per_second_with_1_mol_per_L_of_etchant": {"ωB97M-V": 4.3, "PBE0-D3(BJ)": 3.8, "r²SCAN-D4": 4.7, "LC-ωPBE-D3(BJ)": 3.5, "ωB97M-V in C-PCM": 4.2}}], "net_reaction": {"about": "That bond's reaction with the neutral reagent, between separate molecules in the continuum with no explicit water, each at 1 mol/L but for water, which is pure. Against eight measured equilibria, ωB97M-V's net reactions are 28 kJ/mol (109%) too favourable for the four in which HF replaces a borate's OH, and 6 (47%) off on average for the rest.", "smiles": "F[Si]12O[SiH]3O[SiH]4O[SiH](O3)O[SiH](O[SiH](O4)O1)O2 + O >> O[SiH]1O[SiH]2O[SiH](O1)O[SiH]1O[SiH](O2)O[Si](O)(F)O1", "free_energy_at_25_C_kJ_per_mol": {"ωB97M-V": 9.4, "PBE0-D3(BJ)": 5.7, "r²SCAN-D4": 3.6, "LC-ωPBE-D3(BJ)": 12.7, "CCSD(T)": 9.4, "ωB97M-V in C-PCM": 10.0}, "energy_without_thermal_terms_by_ωB97M-V_kJ_per_mol": -18.9}, "other_saddles_or_held_points": {"about": "These are the structures' own B3LYP-D4 energies, with no thermal terms, above the reactants' complex. None is on the paths above.", "list": [{"between": ["intermediate 1", "an adduct"], "is_a_saddle": true, "energy_kJ_per_mol": -60.9, "changing_bonds_ang": ["Si–O 2.47"]}, {"between": ["intermediate 1", "an adduct"], "is_a_saddle": true, "energy_kJ_per_mol": -11.6, "changing_bonds_ang": ["O–H 1.14", "O–H 1.46", "O–H 1.30", "O–H 1.06"]}, {"between": ["the products' complex", "an adduct"], "is_a_saddle": true, "energy_kJ_per_mol": -6.6, "changing_bonds_ang": ["Si–O 1.90", "O–H 1.48", "O–H 1.47", "O–H 1.05", "O–H 1.14", "O–H 1.04", "O–H 1.29"]}, {"between": ["the reactants' complex", "an adduct"], "is_a_saddle": true, "energy_kJ_per_mol": 7.4, "changing_bonds_ang": ["Si–O 2.56"]}]}, "starts_in_the_search": 10299, "series": ["SiF with three bridges to a siloxane cage, in which what changes is the cage", "SiF–O at a corner of the prism Si₆O₉, on the edge between its two triangles, whose other corners bear H with each etchant"], "structures_ang": {"the separate cluster": ["F -3.534 -0.236 1.467", "Si -2.074 -0.134 0.859", "O -1.112 -1.133 1.688", "Si 0.473 -1.565 1.645", "O 0.804 -2.134 0.140", "Si 1.391 -1.396 -1.209", "O 2.193 -0.066 -0.668", "Si 2.043 0.819 0.710", "O 1.376 -0.203 1.815", "O 0.990 2.040 0.434", "Si -0.552 2.251 -0.058", "O -0.742 1.543 -1.529", "Si -1.203 0.032 -1.981", "O 0.125 -0.905 -2.122", "O -2.101 -0.536 -0.715", "O -1.536 1.396 0.958", "H 0.743 -2.547 2.686", "H 2.254 -2.279 -1.983", "H 3.322 1.352 1.161", "H -0.896 3.666 -0.075", "H -1.964 0.034 -3.223"], "the reactants' complex": ["F -1.742 1.588 1.844", "Si -1.321 0.424 0.857", "O -0.056 -0.396 1.466", "Si 0.331 -2.002 1.356", "O 1.268 -2.211 0.038", "Si 1.213 -1.935 -1.572", "O -0.101 -2.697 -2.197", "Si -1.648 -2.199 -2.447", "O -2.535 -2.571 -1.126", "Si -2.534 -2.269 0.478", "O -1.102 -2.767 1.112", "O -2.543 -0.631 0.690", "O -1.558 -0.559 -2.569", "Si -0.454 0.528 -2.036", "O 0.935 -0.323 -1.797", "O -0.944 1.088 -0.570", "O 2.989 1.133 -0.079", "O 1.302 1.545 3.428", "O -0.170 4.049 -0.077", "O 1.784 2.998 1.306", "H 1.015 -2.467 2.554", "H 2.453 -2.366 -2.203", "H -2.234 -2.804 -3.635", "H -3.676 -2.904 1.121", "H -0.274 1.646 -2.951", "H 2.512 1.862 0.444", "H 1.496 2.129 2.619", "H 0.913 0.744 3.045", "H 0.593 3.644 0.462", "H -0.661 3.281 -0.404", "H 2.316 0.753 -0.663", "H 2.433 3.688 1.505"], "saddle 1": ["F -3.027 -2.052 0.025", "Si -1.647 -1.346 0.374", "O -1.078 -2.282 1.610", "Si 0.415 -2.783 2.054", "O 0.996 -1.759 3.193", "Si 1.231 -0.149 3.338", "O 2.226 0.347 2.125", "Si 1.915 0.932 0.622", "O 1.896 -0.310 -0.439", "Si 1.135 -1.744 -0.655", "O 1.346 -2.647 0.703", "O -0.482 -1.460 -0.758", "O 0.399 1.573 0.708", "Si -0.869 1.259 1.714", "O -0.199 0.621 3.071", "O -1.818 0.137 1.005", "O -2.723 -0.008 -1.626", "O -0.296 3.483 -1.455", "O 1.277 0.256 -3.487", "O -0.986 1.416 -2.913", "H 0.414 -4.144 2.575", "H 1.779 0.163 4.652", "H 2.895 1.927 0.207", "H 1.647 -2.425 -1.835", "H -1.644 2.459 1.999", "H -0.573 2.697 -2.034", "H -3.057 -0.654 -2.265", "H 0.007 3.061 -0.635", "H 1.850 0.432 -2.727", "H 0.395 0.713 -3.259", "H -1.384 1.739 -3.734", "H -2.041 0.547 -2.152"], "intermediate 1": ["F -1.948 1.680 -0.892", "Si -1.489 0.028 -1.162", "O 0.008 0.594 -1.702", "Si 1.507 0.014 -1.947", "O 2.359 0.122 -0.545", "Si 2.262 -0.415 0.990", "O 2.246 -2.058 0.989", "Si 0.991 -3.126 0.937", "O 0.663 -3.475 -0.621", "Si 0.151 -2.587 -1.916", "O 1.387 -1.575 -2.350", "O -1.086 -1.660 -1.494", "O -0.284 -2.334 1.604", "Si -0.651 -0.730 1.712", "O 0.816 0.046 1.632", "O -1.577 -0.243 0.492", "O -2.846 -0.088 -2.129", "O -2.295 2.810 1.539", "O 0.429 2.935 1.969", "O 0.734 3.306 -0.809", "H 2.214 0.764 -2.982", "H 3.378 0.109 1.771", "H 1.307 -4.348 1.669", "H -0.134 -3.525 -3.004", "H -1.299 -0.451 2.991", "H -2.936 -0.972 -2.515", "H -2.740 2.191 2.138", "H -2.231 2.332 0.683", "H 0.666 1.991 1.989", "H -0.557 2.927 1.913", "H 0.276 2.505 -1.123", "H 0.681 3.234 0.170"], "saddle 2": ["F -2.716 0.703 -2.208", "Si -1.495 0.752 -1.095", "O -0.618 -0.521 -1.670", "Si -0.935 -2.118 -1.496", "O 0.292 -2.851 -0.707", "Si 1.001 -2.826 0.769", "O -0.169 -3.011 1.916", "Si -1.017 -1.885 2.769", "O -2.472 -1.675 2.043", "Si -2.955 -1.208 0.555", "O -2.293 -2.215 -0.567", "O -2.346 0.281 0.234", "O -0.170 -0.494 2.676", "Si 0.976 0.052 1.594", "O 1.668 -1.361 1.027", "O 0.367 0.916 0.412", "O 2.192 0.893 -1.618", "O 2.709 3.568 -1.665", "O 0.682 3.546 0.268", "O -1.102 2.293 -1.344", "H -1.135 -2.782 -2.781", "H 1.986 -3.901 0.844", "H -1.230 -2.317 4.147", "H -4.414 -1.246 0.494", "H 2.006 0.756 2.374", "H 1.768 0.478 -2.383", "H 2.589 2.586 -1.732", "H 3.619 3.690 -1.352", "H 1.444 3.668 -0.342", "H 0.716 2.584 0.516", "H 1.504 0.865 -0.900", "H -0.452 2.780 -0.778"], "the products' complex": ["F 0.697 2.989 1.990", "Si 0.063 1.767 1.145", "O -1.306 1.340 1.962", "Si -1.760 0.025 2.827", "O -2.751 -0.904 1.920", "Si -2.716 -1.922 0.645", "O -1.446 -2.953 0.817", "Si 0.086 -2.890 0.217", "O 1.051 -2.167 1.321", "Si 1.050 -0.870 2.311", "O -0.375 -0.813 3.128", "O 1.098 0.491 1.388", "O 0.003 -1.965 -1.131", "Si -1.189 -1.056 -1.830", "O -2.420 -1.072 -0.725", "O -0.696 0.445 -2.148", "O -0.150 2.143 -0.358", "O 3.062 0.054 -0.794", "O 1.901 1.093 -3.128", "O 1.593 3.530 -1.828", "H -2.439 0.393 4.065", "H -3.982 -2.647 0.576", "H 0.600 -4.226 -0.067", "H 2.186 -0.957 3.222", "H -1.616 -1.687 -3.082", "H -0.491 1.131 -1.398", "H 2.393 0.256 -0.117", "H 2.674 0.395 -1.633", "H 0.997 0.760 -2.957", "H 1.862 2.019 -2.790", "H 1.101 4.217 -2.301", "H 0.919 3.078 -1.246"]}, "run_times": ["search by a learned potential (OrbMol-v2) plus a model of solvation (32 atoms): 1,374 s on 32 vCPUs (AMD EPYC).", "convergence of saddles, with the descents to their ends, by B3LYP-D4 in C-PCM water, in PySCF, 6 runs (32 atoms): 1,146 to 2,028 s each on 16 vCPUs (AMD EPYC, Intel Xeon).", "relaxation of the lowest candidates by B3LYP-D4 in C-PCM water, in PySCF, 5 runs (21 to 32 atoms): 70 to 1,260 s each on 16 vCPUs (AMD EPYC, Intel Xeon).", "vibrations by B3LYP-D4 in C-PCM water, in PySCF, 12 runs (21 to 32 atoms): 636 to 1,277 s each on 32 vCPUs (AMD EPYC, Intel Xeon).", "def2-TZVPD single points in PySCF, in four functionals in SMD water, and in ωB97M-V also in C-PCM and a vacuum, 8 runs (32 atoms): 808 to 1,202 s each on 16 vCPUs (AMD EPYC, Intel Xeon).", "search by a learned potential (OrbMol-v2) plus a model of solvation, 3 runs (11 to 24 atoms): 199 to 298 s each on 16 vCPUs (AMD EPYC, Intel Xeon).", "relaxation of the lowest candidates by B3LYP-D4 in C-PCM water, in PySCF, 2 runs (3 to 11 atoms): 17 to 108 s each on 4 vCPUs (AMD EPYC).", "vibrations by B3LYP-D4 in C-PCM water, in PySCF, 2 runs (3 to 11 atoms): 7 to 101 s each on 4 vCPUs (AMD EPYC).", "search by a learned potential (OrbMol-v2) plus a model of solvation (3 atoms): 10 s on 4 vCPUs (AMD EPYC).", "def2-TZVPD single points in PySCF, in four functionals in SMD water, and in ωB97M-V also in C-PCM and a vacuum, 2 runs (21 to 24 atoms): 558 to 783 s each on 8 vCPUs (AMD EPYC).", "def2-TZVPD single points in PySCF, in four functionals in SMD water, and in ωB97M-V also in C-PCM and a vacuum, 2 runs (3 to 11 atoms): 18 to 74 s each on 4 vCPUs (AMD EPYC)."]}